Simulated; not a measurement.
{"formula": "C4H2N5O6Rb", "space_group": "Pc", "property": "refractive index and optical absorption", "method": {"name": "r²SCAN+rVV10 by independent particles, moved to HSE06's gap, without excitons, local fields, phonons or spin–orbit coupling", "program": "dft", "known_error": "In our tests on 54 crystals with direct gaps over 1.2 eV, it missed the refractive index measured below the gap by 3% on average, while Abbe numbers were about a quarter too high, and absorption near the edge was often only half the measured."}, "notes": ["Local fields, which are strong in a molecule or a molecular ion, would lower the index most along its bonds, and can halve the birefringence, though they hardly changed a carbonate's.", "The onsets share the error of HSE06's gap. In our tests on 150 semiconductors to which it gave 1 to 4 eV, HSE06 missed the measured gap by 0.3 eV on average, and was up to about 1 eV too narrow in ionic ones.", "Coordinates of k are in the reciprocal axes of the conventional cell.", "The remaining notes are on the crystal's structure and ground state.", "The gap in r²SCAN+rVV10 is typically 20 to 30% too narrow, by our tests."], "values": {"refractive_index_at_long_wavelengths": 1.77, "electronic_permittivity": 3.12, "refractive_index_at_589_nm": 1.83, "refractive_index_at_589_nm_by_polarisation": {"at 18° from a": 1.7, "along b": 1.8, "at 48° from c": 1.97}, "birefringence_at_long_wavelengths": 0.26, "birefringence_at_589_nm": 0.274, "abbe_number": 16, "onset_of_direct_absorption_at_1_per_μm_eV": 3.99, "onset_above_band_gap_eV": 0.01, "onset_of_direct_absorption_at_10_per_μm_eV": 3.99, "direct_absorption_at_589_nm_per_μm": 0, "efficiency_of_an_ideal_solar_cell_0.5_μm_thick_by_direct_absorption_percent": 0.0}, "structure": {"cell": {"a": 7.883, "b": 5.096, "c": 12.103, "beta": 119.73}, "sites": [["Rb", "2a", -0.0052, 0.2073, 0.001], ["C", "2a", 0.0474, 0.2539, 0.7171], ["C", "2a", 0.2156, 0.4119, 0.8086], ["C", "2a", 0.4372, 0.3053, 0.384], ["C", "2a", 0.5558, 0.4116, 0.6111], ["O", "2a", 0.0074, 0.0602, 0.7727], ["O", "2a", 0.3358, 0.1239, 0.6045], ["O", "2a", 0.6038, 0.1724, 0.7852], ["O", "2a", 0.7126, 0.2214, 0.1098], ["O", "2a", 0.8026, 0.4062, 0.2933], ["O", "2a", 0.9561, 0.3005, 0.6032], ["N", "2a", 0.2943, 0.375, 0.9324], ["N", "2a", 0.2977, 0.3926, 0.2742], ["N", "2a", 0.4374, 0.4428, 0.4804], ["N", "2a", 0.497, 0.2272, 0.6716], ["N", "2a", 0.6958, 0.4028, 0.1764], ["H", "2a", 0.5379, 0.1476, 0.3992], ["H", "2a", 0.8891, 0.0419, 0.2088]], "relaxed_in": "r²SCAN+rVV10", "starting_structure": "a measured one from the Crystallography Open Database"}, "ground_state": {"method": "r²SCAN+rVV10", "program": "dft", "energy_above_hull_meV_per_atom": 517, "magnetic_order": "none"}, "notes_on_the_results": {"notes": ["Every transition is moved up by 0.92 eV, which makes the least direct gap 3.99 eV, as in HSE06. That is also its band gap, to within 0.02 eV.", "The transition across r²SCAN+rVV10's least direct gap, at the zone-boundary point k = (0.5, 0.5, 0), is weak: its Kane energy 2|p|²/m is 0.96 eV, as a mean over polarisations. That is summed over the 2 transitions within about 0.03 eV of the lowest. The first transition at that point whose mean Kane energy is 1 eV or more lies 0.09 eV higher. But absorption is strong just above that gap, so the transition across the least direct gap doesn't describe the edge.", "Some polarisation reaches 1 per μm at 3.99 eV, and at 4.19 eV all of them do, a spread of 0.19 eV. The first polarisation lies along b and the last at 18° from c, 90° apart.", "Up to 11 eV, the mean ε₂, smoothed, has 5 peaks, of which the lowest in energy and the most prominent are 6.4 at 4.1 eV, 2.8 at 5.9 eV, 2.7 at 7.2 eV and 2.0 at 10.8 eV."]}, "run_times": {"this_property": ["HSE06 single point with band energies (36 atoms, 18 k-points, bands at 7 k-points): 64 s on 16 vCPUs (AMD EPYC).", "r²SCAN+rVV10 single point with independent-particle optics, 2 runs (36 atoms, 48 k-points): 32 s (1 k-point for the optics, 54 empty bands) and 3.4 min (96 empty bands) on 16 vCPUs (AMD EPYC).", "Together these used 80 vCPU-minutes."]}}